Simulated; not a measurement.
{"formula": "Na3PbIn3I8", "space_group": "R-3m", "property": "orbital make-up of the electronic states", "method": {"name": "r²SCAN+rVV10, with Löwdin's projections of the states", "program": "our DFT code", "known_error": "In our tests on 61 crystals, our DFT code and VASP agreed within 0.05 eV on a centre and 1 point on a share nine times in ten, but another choice of orbitals often changes a share by 10 to 60% of itself, and typically moves a centre by 0.1 eV, or by 0.3 for an early metal's d and 0.7 for a metal's p."}, "notes": ["Our DFT code projects the states on free atoms' orbitals, made orthogonal by Löwdin's method, and our own script averages over energy, so counts and shares are approximate.", "A shell's centre is the mean energy of the middle 80% of its filled states, over all its element's atoms, and its marks are the means around their 10% and 90% points. Its count includes its share of the bonds, so a formally empty shell has one too.", "Energies are from the valence-band top, and states are counted down to −17 eV. A shell may have gaps between its marks, so its centre is a mean and needn't be a level. Weight in a distant band can pull a mark far out, and the centre too.", "The shares of the highest filled and the lowest empty state are means over any states that are degenerate with them. Those within 0.3 eV can differ, since a flatter band nearby can outweigh that state.", "The rest of the states lies in shells that aren't named, such as most elements' outer s, or in no orbital, as between the atoms. Most metals' empty p shells aren't projected on, so their neighbours' counts and shares take in part of that weight.", "These states are calculated without spin–orbit coupling, which would split I 5p, In 5p and Pb 6p.", "The remaining notes are on the crystal's structure and ground state.", "Without spin–orbit coupling, the gap in r²SCAN+rVV10 of a halide of Tl or Pb is typically about 10% too narrow.", "With spin–orbit coupling a gap in r²SCAN+rVV10 is usually too narrow, so it needn't be nearer the real one than the gap without."], "structure": {"cell": {"a": 9.22, "c": 23.872}, "sites": [["Na", "9d", 0.5, 0, 0.5], ["Pb", "3b", 0, 0, 0.5], ["In", "9e", 0.5, 0, 0], ["I", "6c", 0, 0, 0.2413], ["I", "18h", 0.1692, 0.8308, 0.5758]], "relaxed_in": "r²SCAN+rVV10", "starting_structure": "a calculated one from the Alexandria database"}, "values": {"filled_shells": {"Pb 6s": {"electrons_per_atom": 2.0, "centre_eV": -7.61, "lower_mark_eV": -9.0, "upper_mark_eV": -2.4}, "Pb 6p": {"electrons_per_atom": 1.6, "centre_eV": null, "lower_mark_eV": null, "upper_mark_eV": -2.3}, "In 5s": {"electrons_per_atom": 2.0, "centre_eV": -2.88, "lower_mark_eV": -4.6, "upper_mark_eV": -0.4}, "In 5p": {"electrons_per_atom": 1.0, "centre_eV": null, "lower_mark_eV": null, "upper_mark_eV": -2.0}, "I 5p": {"electrons_per_atom": 5.4, "centre_eV": -2.24, "lower_mark_eV": -3.6, "upper_mark_eV": -1.1}}, "shares_within_0.3_eV_of_the_valence_band_top_percent": {"I 5p": 60, "In 5s": 37, "the rest": 2}, "shares_within_0.3_eV_of_the_conduction_band_bottom_percent": {"In 5p": 36, "Pb 6p": 36, "I 5p": 12, "the rest": 15}, "shares_of_the_highest_filled_state_percent": {"I 5p": 62, "In 5s": 36, "the rest": 2}, "shares_of_the_lowest_empty_state_percent": {"In 5p": 57, "I 5p": 17, "Pb 6p": 9, "the rest": 17}}, "ground_state": {"method": "r²SCAN+rVV10", "program": "our DFT code", "energy_above_hull_meV_per_atom": 39, "magnetic_order": "none"}, "notes_on_the_results": {"notes": ["Part of Pb 6p lies far down, among the s bands, which pull its lower mark down to −11.1 eV, and can pull its centre too, which comes out at −3.69 eV, so neither is given as a value.", "Part of In 5p lies far down, among the s bands, which pull its lower mark down to −12.4 eV, and can pull its centre too, which comes out at −4.00 eV, so neither is given as a value."]}, "run_times": {"this_property": ["Our DFT code, r²SCAN+rVV10 single point with density of states (15 atoms, 4×4×4 k-mesh, 8×8×8 k-mesh for the density of states): 35 s on 16 vCPUs (Intel Xeon)."]}}